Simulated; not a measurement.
{"formula": "TbTmAg2O4", "space_group": "P-3m1", "property": "band gap", "method": {"name": "HSE06, without phonons or spin–orbit coupling", "program": "our DFT code", "known_error": "In our tests on 80 compounds of Cu or Ag, HSE06 missed the measured gap by 0.35 eV on average, and was usually too narrow."}, "notes": ["Real 4f levels can lie within the gap, and absorb light below it.", "The remaining notes are on the crystal's structure and ground state.", "Tb and Tm are calculated as trivalent, with their 4f electrons held in the core, so those moments and levels are left out. Their PAW files are pslibrary's, regenerated with an added f projector that was set by agreement with VASP."], "values": {"band_gap_eV": 3.73, "gap_type": "indirect", "valence_top_at": "M", "conduction_bottom_at": "Γ", "least_direct_gap_eV": 4.22, "least_direct_gap_at": "Γ"}, "structure": {"cell": {"a": 3.474, "c": 12.413}, "sites": [["Ag", "2d", "1/3", "2/3", 0.2525], ["Tb", "1a", 0, 0, 0], ["Tm", "1b", 0, 0, 0.5], ["O", "2d", "1/3", "2/3", 0.0866], ["O", "2d", "1/3", "2/3", 0.4185]], "relaxed_in": "r²SCAN", "starting_structure": "a calculated one from the Open Quantum Materials Database"}, "ground_state": {"method": "r²SCAN", "program": "our DFT code", "energy_above_hull_meV_per_atom": 7, "band_gap_eV": 2.77, "magnetic_order_without_4f_moments": "none"}, "notes_on_the_results": {"notes": ["The remaining notes are on the crystal's structure and ground state.", "Tb's filled 4f level can really lie above the anions' bands, and narrow the gap greatly. Tb₂O₃'s measured optical gap is 3.8 eV (quoted by Gillen et al., arXiv:1208.0503), while in our test HSE06 gave 5.1 with Tb's 4f shell frozen. Tm's empty 4f level may really lie below the conduction band, and narrow the gap."]}, "run_times": {"this_property": ["Our DFT code, HSE06 single point with band energies (8 atoms, 98 k-points, bands at 5 k-points): 40 s on 16 vCPUs (AMD EPYC)."]}}